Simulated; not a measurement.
{"formula": "Cs2NaAlBi2", "space_group": "Ibam", "property": "refractive index and optical absorption", "method": {"name": "r²SCAN+rVV10 by independent particles, moved to HSE06's gap, without excitons, local fields, phonons or spin–orbit coupling", "program": "dft", "known_error": "In our test on PbTe, whose gap spin–orbit coupling nearly closes, this method falsely made it a solar cell of 28% efficiency."}, "notes": ["If p, d or f levels of Bi form a band edge, spin–orbit coupling mixes them, which can shrink the spread between polarisations.", "The onsets share the error of HSE06's gap. In our tests on 56 compounds of Tl, Pb or Bi, HSE06 without spin–orbit coupling missed the measured gap by 0.5 eV on average, and was usually too wide.", "The remaining notes are on the crystal's structure and ground state.", "The ground state's two gaps alone don't show whether spin–orbit coupling has inverted the bands.", "Without spin–orbit coupling, the gap in r²SCAN+rVV10 of a compound of Pb, Bi or Po can be far wider than the real one, as it is in PbTe and Bi₂Te₃.", "With spin–orbit coupling a gap in r²SCAN+rVV10 is usually too narrow, unless the bands are inverted, so it needn't be nearer the real one than the gap without."], "caution": "Some of these results are doubtful; see the notes after them.", "values": {"refractive_index_at_long_wavelengths": 2.94, "electronic_permittivity": 8.63, "refractive_index_at_589_nm": 3.61, "refractive_index_at_589_nm_by_polarisation": {"along a": 3.61, "along b": 3.39, "along c": 3.82}, "birefringence_at_long_wavelengths": 0.257, "birefringence_at_589_nm": 0.434, "abbe_number": null, "onset_of_direct_absorption_at_1_per_μm_eV": 1.34, "onset_above_band_gap_eV": 0.15, "onset_of_direct_absorption_at_10_per_μm_eV": 1.91, "direct_absorption_at_589_nm_per_μm": 15, "efficiency_of_an_ideal_solar_cell_0.5_μm_thick_by_direct_absorption_percent": 28.1}, "structure": {"cell": {"a": 7.435, "b": 17.159, "c": 7.236}, "sites": [["Cs", "8j", 0.2298, 0.1711, 0], ["Na", "4a", 0, 0, 0.25], ["Al", "4b", 0.5, 0, 0.25], ["Bi", "8j", 0.2071, 0.4096, 0]], "relaxed_in": "r²SCAN+rVV10", "starting_structure": "a calculated one from the Open Quantum Materials Database"}, "ground_state": {"method": "r²SCAN+rVV10", "program": "dft", "energy_above_hull_meV_per_atom": 0, "magnetic_order": "none"}, "notes_on_the_results": {"notes": ["Spin–orbit coupling takes much of HSE06's gap, so this spectrum, which lacks it, may be far from the real one.", "Every transition is moved up by 0.13 eV, which makes the least direct gap 1.25 eV, as in HSE06. The band gap in HSE06 is 1.19 eV, and without phonons nothing is absorbed between the two.", "The transition across r²SCAN+rVV10's least direct gap, at Γ, is allowed: its Kane energy 2|p|²/m is 2.85 eV, as a mean over polarisations (8.5 along a, 0.00 along b and 0.00 along c). Another strong transition lies only 0.06 eV higher, and isn't counted.", "Some polarisation reaches 1 per μm at 1.28 eV, and at 1.56 eV all of them do, a spread of 0.28 eV. By axis, it is first reached at 1.28 eV along a, 1.56 eV along b and 1.34 eV along c.", "Up to 8 eV, the mean ε₂, smoothed by 0.1 eV, has a peak of 14 at 3.3 eV.", "Light of 589 nm lies above the direct gap, so the index there is the real part of a complex one, which we haven't tested and which can change fast with the wavelength. The mean index doesn't rise from 656 nm to 486, where it is 3.63 and 3.45, so it has no Abbe number.", "Sunlight (AM1.5G) offers 40.4 mA/cm² above the band gap of 1.19 eV, of which a film 500 nm thick on a mirror, with no reflection at its front, absorbs 34.2 by direct transitions. With only the radiative loss of a perfect absorber with that gap, a film's efficiency would be 28.1%.", "Spin–orbit coupling, which is left out, narrows the least direct gap by 0.57 eV, and may move the onsets by as much. A solar cell's efficiency could be far from this one."]}, "run_times": {"this_property": ["HSE06 single point with band energies (12 atoms, 32 k-points, bands at 7 k-points): 35 s on 16 vCPUs (Intel Xeon).", "r²SCAN+rVV10 single point with independent-particle optics (12 atoms, 36 k-points, 18-point k-mesh for the optics, 138 bands, k·p interpolation between the k-points): 91 s on 4 vCPUs (Intel Xeon).", "r²SCAN+rVV10 single point with independent-particle optics (12 atoms, 36 k-points, 1 k-point for the optics, 22 empty bands): 50 s on 4 vCPUs (Intel Xeon).", "Together these used 19 vCPU-minutes."]}}